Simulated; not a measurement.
{"formula": "PaCl4", "space_group": "I4_1/a", "property": "Bader charges", "method": {"name": "r²SCAN+rVV10, with Bader's analysis of the density", "program": "our DFT code", "known_error": "In our tests on over 100 crystals, our DFT code's and VASP's mean charges of an element differed by 0.01 e in the median, and by about 0.3 e at most, in perchlorates, where our DFT code's match a calculation with all the electrons."}, "notes": ["A Bader charge is not an oxidation state: in a salt it's usually smaller, and in an alloy it also counts how the atoms share the space.", "Our own script averages the atoms' charges, and gives any maximum of the density on a bond between two like atoms of a non-metal or metalloid to those atoms.", "The values leave out spin–orbit coupling.", "The remaining notes are on the crystal's structure and ground state.", "Few compounds of Pa have been made, so a missing competing phase is likelier than usual.", "A partly filled 5f shell has several states in r²SCAN, and a calculation can end in one that is up to 0.1 eV per atom above the lowest, with another gap and another ranking of the magnetic orders.", "r²SCAN puts the filled 5f levels of protactinium too high and the empty ones too low, so the real gap may be much wider than r²SCAN's, as it was by 1.5 to 2 eV in our tests of three dioxides.", "With spin–orbit coupling a gap in r²SCAN+rVV10 is usually too narrow, so it needn't be nearer the real one than the gap without.", "r²SCAN+rVV10 can choose the wrong magnetic order, or give one to a crystal that really has none."], "caution": "Some of these results are doubtful; see the notes after them.", "structure": {"origin_choice": 2, "cell": {"a": 6.322, "c": 12.791}, "sites": [["Pa", "4a", 0, 0.25, 0.125], ["Cl", "16f", 0.1632, 0.0282, 0.2995]], "relaxed_in": "r²SCAN+rVV10", "starting_structure": "a guess, made by putting other elements into another crystal's structure, and relaxing or resizing it with learned potentials"}, "values": {"mean_charges_e": null}, "ground_state": {"method": "r²SCAN+rVV10", "program": "our DFT code", "energy_above_hull_meV_per_atom": 0, "magnetic_order": "ferromagnetic"}, "notes_on_the_results": {"notes": ["A run for this analysis departs from the ground state's: the energy differs by over 25 meV per atom. So one of the two isn't converged, or they are in different states. For that reason its figures, which follow, don't count as the crystal's values.", "Bader charges, in e, as each element's mean: Pa +2.52 and Cl −0.63.", "The atoms' regions have mean volumes, in Å³, of: Pa 18.6 and Cl 27.3.", "The remaining notes are on the crystal's structure and ground state.", "The ground state's moments on protactinium are the spins alone, without the orbital moments that spin–orbit coupling brings. The real moments on protactinium, and their order, may be quite different, or they may vanish."]}, "run_times": {"this_property": ["Our DFT code, r²SCAN+rVV10 single point with Bader charges (10 atoms, 6×6×6 k-mesh, spin-polarised): 26 s on 16 vCPUs (Intel Xeon)."]}}